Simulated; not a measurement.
{"formula": "Zn2SeS", "space_group": "P3m1", "property": "surface energy and band edges", "of": {"face": "(0 1 -1 2)", "terminations": ["half a plane of Zn, with Se at 0.90 Å beneath it as cut", "half a plane of Zn, with S at 0.63 Å beneath it as cut"]}, "method": {"name": "r²SCAN on a slab, with HSE06 for the band edges that are marked so", "program": "dft", "known_error": "In our tests on ten faces, ionisation energies were on average 0.4 eV off in HSE06 and 0.8 in r²SCAN, and up to 1.1 and 1.7 too low (MgO), and seven faces' affinities 0.3 and 0.4 eV off on average, and up to 0.9 and 1.2; the surface energy is untested."}, "notes": ["The band edges are the crystal's own, and leave out the face's states in the gap, which either side may hold.", "The cut leaves half of one plane on each side, and a face that ends in a whole plane can have very different values.", "The cut breaks 6.9 Zn–Se (2.42 to 2.46 Å) and 4.1 Zn–S (2.33 to 2.37 Å) bonds per nm², for the two new faces together.", "The slab's two sides differ, so its energy and stress are their means, and any pair of numbers is in the order of the terminations.", "The slab is bare and stoichiometric. A learned potential (PET-OMat) chose its cut and starting positions, from which r²SCAN relaxed it, with its middle held. A reconstruction may have been missed.", "The remaining notes are on the crystal's structure and ground state.", "The gap in r²SCAN is typically 20 to 30% too narrow, by our tests."], "caution": "Some of these results are doubtful; see the notes after them.", "values": {"mean_surface_energy_J_per_m2": 0.68, "ionisation_energy_eV": [6.07, 5.98], "electron_affinity_eV": [3.98, 3.9], "ionisation_energy_hse06_eV": [6.43, 6.35], "electron_affinity_hse06_eV": [3.77, 3.69], "filled_surface_states_above_valence_top_eV": 0.77, "mean_tensile_surface_stress_averaged_over_directions_N_per_m": 0.1, "outer_atoms_move_out_from_slab_middle_A": [{"Zn": -0.88}, {"Zn": -1.1}]}, "structure": {"cell": {"a": 3.903, "c": 6.411}, "sites": [["Zn", "1a", 0, 0, 0], ["Zn", "1b", "1/3", "2/3", 0.4775], ["Se", "1a", 0, 0, 0.6166], ["S", "1b", "1/3", "2/3", 0.1136]], "relaxed_in": "r²SCAN", "starting_structure": "a calculated one from the Open Quantum Materials Database", "slab": {"atoms": 80, "thickness_A": 23.3, "surface_cell": {"a": 7.81, "b": 9.32, "gamma": 90.0}}}, "ground_state": {"method": "r²SCAN", "program": "dft", "energy_above_hull_meV_per_atom": 16, "magnetic_order": "none"}, "notes_on_the_results": {"notes": ["Relaxing moves Zn atoms by up to 1.1 Å, so the values are of a face that has rearranged, and may no longer end as it was cut.", "The remaining notes are on the crystal's structure and ground state.", "Another structure of this formula, one from the Materials Project in space group P-4m2, lies 6 meV per atom below the crystal."]}, "run_times": {"this_property": ["The learned potential PET-OMat, first guess at the structure, which DFT may not use (4 atoms): 12 s on 4 vCPUs (AMD EPYC).", "The learned potential PET-OMat, screening and relaxations of candidate slabs, 3 runs (at most 128 atoms): from 43 s (1 face) to 2.3 min (12 faces) on 16 vCPUs (AMD EPYC), summing to 4.2 min.", "r²SCAN relaxation in a fixed cell, 6 runs (cell with vacuum): from 17 s (20 atoms, 15 k-points, 4 steps) to 94 s (80 atoms, 6 k-points, 5 steps) on 16 vCPUs (AMD EPYC), summing to 4.0 min.", "r²SCAN single point, 7 runs: from 11 s (4 atoms, 156 k-points) to 57 s (28 atoms, 12 k-points, cell with vacuum) on 4 vCPUs (AMD EPYC), summing to 3.2 min.", "r²SCAN single point, 9 runs: from 22 s (56 atoms, 4 k-points, cell with vacuum) to 4.6 min (80 atoms, 42 k-points, cell with vacuum) on 16 vCPUs (AMD EPYC), summing to 10 min.", "r²SCAN single point with band energies, 3 runs (cell with vacuum): from 48 s (28 atoms, 24 k-points, bands at 26 k-points) to 3.3 min (80 atoms, 9 k-points, bands at 17 k-points) on 16 vCPUs (AMD EPYC), summing to 5.0 min.", "r²SCAN single point with band energies, 2 runs (4 atoms, bands at 1 k-point): 6 s (144 k-points) and 6 s (108 k-points) on 4 vCPUs (AMD EPYC).", "HSE06 single point (4 atoms, 144 k-points): 8 s on 16 vCPUs (AMD EPYC).", "HSE06 single point, 3 runs (cell with vacuum): from 3.2 min (20 atoms, 8 k-points) to 41 min (56 atoms, 4 k-points) on 16 vCPUs (AMD EPYC), summing to 48 min.", "Together these used 19 vCPU-hours.", "These runs were for 3 cuts of its faces together."]}}